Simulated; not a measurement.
{"material": "AlN with In on 50% of the cation sites, stress-free", "series": ["AlN with 24 X on cation sites, in a cell of 48 formula units, stress-free: the element X changes", "AlN with n In on cation sites, in a cell of 48 formula units, stress-free: the number n changes"], "method": "Plane-wave PAW DFT in our DFT code, with static nuclei, in a neutral periodic cell of 48 formula units, Al24In24N48. Structures were searched with the learned potential PET-MAD, which also proposed the steps, and relaxed on r²SCAN+rVV10's forces at the k-point (¼, ¼, ¼). Values in r²SCAN, PBEsol and LDA are each relaxed again in that functional, on its own lattice, and HSE06's are single points on the r²SCAN+rVV10 structures. Energies, gaps and charges are taken on four k-points that include Γ, after a search for lower electronic states, which also tries spin in the main method, and in the others if the gap is narrow. A gap is between the last filled and the first empty level there, a defect's included. The smooth cutoff is centred at 570 eV, or 510 eV in HSE06. The cell's size and c/a are free, and it keeps its hexagonal or cubic shape. The cations are in one fixed quasi-random arrangement. Coordinations are Hoppe's effective ones, with their weighted bond lengths. The layered structure is the wurtzite's own cell, relaxed with each column's mean buckling held at zero, so it needn't be a minimum. Rock salt and zinc blende have a quasi-random arrangement of their own. Two cells' levels are lined up by the mean electrostatic potential at their N atoms. There is no vibrational, surface or interface energy.", "known_errors": ["The checks against measurements give mean differences, for r²SCAN+rVV10 unless another method is named. Our marks were set beforehand. A value's is in brackets, and changes between compositions or stresses have to be within 50% of their size, with 80% going the right way.", "The lattice constant a, against AlScN and GaScN films: 0.8% off on 13 values (mark 1%); the changes are 31% off; 9 of 9 go the right way. This met our marks.", "The ratio c/a, against AlScN, AlBN, GaScN and ZnMgO films: 0.9% off on 20 values (mark 1.5%); the changes are 33% off; 12 of 12 go the right way. This met our marks.", "The HSE06 gap, against AlScN, AlBN, AlYN and ZnMgO films: 12% off on 13 values (mark 10%); the changes are 39% off; 7 of 8 go the right way. This missed our marks.", "The dopant's share past which rock salt is lower than wurtzite, against where it first appears in films: 33% off on 4 values (mark 25%). This missed our marks. It's 49% against 35 to 40% in AlScN, 37% against 58% in ZnMgO, and 19% against 30% in AlCrN.", "Other dopants weren't checked, nor the effects of vacancies or strain.", "VASP's r²SCAN+rVV10 differs by 1% on 7 energies (of 339 meV per formula unit on average).", "In undoped crystals, on 33 energies (of 350 meV per formula unit on average), the differences from the RPA are 3% for r²SCAN+rVV10, 5% for r²SCAN, 9% for PBEsol, 6% for LDA and 4% for HSE06.", "A doped cell's stress-free phases are searched twice, the second time harder. So a lower form may remain.", "Another quasi-random arrangement of the dopants changed 36 energies between phases by 5% on average, and 27 meV per formula unit at most."], "energy_over_the_wurtzite_phase_meV_per_formula_unit": {"layered hexagonal (held flat)": {"r²SCAN+rVV10": 335.6, "r²SCAN": 344.9, "PBEsol": 314.0, "LDA": 322.7, "HSE06": 345.1, "methods_agree_on_the_sign": "yes"}, "rock salt": {"r²SCAN+rVV10": 521.4, "r²SCAN": 569.3, "PBEsol": 485.5, "LDA": 490.8, "HSE06": 575.5, "methods_agree_on_the_sign": "yes"}, "zinc blende": {"r²SCAN+rVV10": 16.2, "r²SCAN": 16.6, "PBEsol": 12.2, "LDA": 11.0, "HSE06": 20.0, "methods_agree_on_the_sign": "yes"}}, "lowest_of_these": {"r²SCAN+rVV10": "wurtzite", "r²SCAN": "wurtzite", "PBEsol": "wurtzite", "LDA": "wurtzite", "HSE06": "wurtzite"}, "changes": {"from": "AlN, stress-free", "the layered hexagonal (held flat) phase's energy over the wurtzite phase's, in meV per formula unit": {"r²SCAN+rVV10": 118.2, "r²SCAN": 117.5, "PBEsol": 129.3, "LDA": 141.5, "HSE06": 129.2, "methods_agree_on_the_sign": "yes"}, "the rock salt phase's energy over the wurtzite phase's, in meV per formula unit": {"r²SCAN+rVV10": 220.5, "r²SCAN": 227.1, "PBEsol": 276.8, "LDA": 296.8, "HSE06": 285.1, "methods_agree_on_the_sign": "yes"}, "the zinc blende phase's energy over the wurtzite phase's, in meV per formula unit": {"r²SCAN+rVV10": -31.7, "r²SCAN": -31.7, "PBEsol": -32.3, "LDA": -34.1, "HSE06": -32.3, "methods_agree_on_the_sign": "yes"}, "the wurtzite phase's gap, in eV": {"r²SCAN+rVV10": -3.19, "r²SCAN": -3.18, "PBEsol": -2.83, "LDA": -2.99, "HSE06": -3.17, "methods_agree_on_the_sign": "yes"}, "the wurtzite phase's last filled and first empty levels, in eV": {"HSE06": [0.94, -2.23]}}, "phases": {"wurtzite": {"search": "PET-MAD relaxed 51 starts, of which 51 kept this phase, and r²SCAN+rVV10 refined 2.", "r²SCAN+rVV10": {"a_A": 3.315, "c_A": 5.339, "c_over_a": 1.61, "mean_u": 0.38, "least_and_most_buckling_of_a_column_A": [0.51, 0.8], "volume_per_cation_site_A3": 25.41, "by_element": {"Al": {"coordination": 4.0, "bond_A": 1.915, "bader_charge_e": 2.49}, "In": {"coordination": 4.0, "bond_A": 2.137, "bader_charge_e": 1.55}, "N": {"coordination": 3.6, "bond_A": 1.992, "bader_charge_e": -2.02}}}, "r²SCAN": {"a_A": 3.322, "c_A": 5.35}, "PBEsol": {"a_A": 3.318, "c_A": 5.35}, "LDA": {"a_A": 3.29, "c_A": 5.308}, "gap_eV": {"r²SCAN+rVV10": 1.7, "r²SCAN": 1.72, "PBEsol": 1.28, "LDA": 1.43, "HSE06": 2.46}}, "layered hexagonal (held flat)": {"r²SCAN+rVV10": {"a_A": 3.501, "c_A": 4.611, "c_over_a": 1.317, "mean_u": 0.5, "least_and_most_buckling_of_a_column_A": [0.0, 0.0], "volume_per_cation_site_A3": 24.47, "by_element": {"Al": {"coordination": 4.0, "bond_A": 1.96, "bader_charge_e": 2.5}, "In": {"coordination": 4.4, "bond_A": 2.173, "bader_charge_e": 1.62}, "N": {"coordination": 3.9, "bond_A": 2.043, "bader_charge_e": -2.06}}}, "r²SCAN": {"a_A": 3.505, "c_A": 4.634}, "PBEsol": {"a_A": 3.506, "c_A": 4.619}, "LDA": {"a_A": 3.478, "c_A": 4.577}, "gap_eV": {"r²SCAN+rVV10": 1.41, "r²SCAN": 1.41, "PBEsol": 1.01, "LDA": 1.2, "HSE06": 2.14}, "last_filled_and_first_empty_levels'_shifts_from_the_wurtzite_phase_eV": {"HSE06": [0.46, 0.14]}}, "rock salt": {"search": "PET-MAD relaxed 51 starts, of which 51 kept this phase, and r²SCAN+rVV10 refined 5.", "r²SCAN+rVV10": {"a_A": 4.398, "volume_per_cation_site_A3": 21.26, "by_element": {"Al": {"coordination": 5.3, "bond_A": 2.056, "bader_charge_e": 2.5}, "In": {"coordination": 5.7, "bond_A": 2.263, "bader_charge_e": 1.68}, "N": {"coordination": 5.1, "bond_A": 2.136, "bader_charge_e": -2.09}}}, "r²SCAN": {"a_A": 4.41}, "PBEsol": {"a_A": 4.402}, "LDA": {"a_A": 4.365}, "gap_eV": {"r²SCAN+rVV10": 2.14, "r²SCAN": 2.08, "PBEsol": 1.62, "LDA": 1.77, "HSE06": 2.78}, "last_filled_and_first_empty_levels'_shifts_from_the_wurtzite_phase_eV": {"HSE06": [0.49, 0.8]}}, "zinc blende": {"search": "PET-MAD relaxed 51 starts, of which 51 kept this phase, and r²SCAN+rVV10 refined 2.", "r²SCAN+rVV10": {"a_A": 4.667, "volume_per_cation_site_A3": 25.41, "by_element": {"Al": {"coordination": 4.0, "bond_A": 1.913, "bader_charge_e": 2.49}, "In": {"coordination": 4.0, "bond_A": 2.14, "bader_charge_e": 1.52}, "N": {"coordination": 3.6, "bond_A": 1.99, "bader_charge_e": -2.01}}}, "r²SCAN": {"a_A": 4.676}, "PBEsol": {"a_A": 4.672}, "LDA": {"a_A": 4.633}, "gap_eV": {"r²SCAN+rVV10": 1.56, "r²SCAN": 1.57, "PBEsol": 1.15, "LDA": 1.3, "HSE06": 2.29}, "last_filled_and_first_empty_levels'_shifts_from_the_wurtzite_phase_eV": {"HSE06": [0.0, -0.17]}}}, "r²SCAN+rVV10_structure_of_the_wurtzite_phase": {"cell_A": [[9.946, 0.0, 0.0], [0.0, 11.485, 0.0], [0.0, 0.0, 10.677]], "fractional_positions": {"Al": "0.9942 0.0093 0.0006; 0.1604 0.2442 0.9939; 0.9914 0.0090 0.5026; 0.1552 0.2521 0.5049; 0.9937 0.1730 0.7482; 0.1547 0.4102 0.7468; 0.9938 0.6656 0.2611; 0.9903 0.4946 0.5087; 0.9928 0.6569 0.7431; 0.3353 0.1758 0.2560; 0.5060 0.4141 0.2545; 0.5096 0.2524 0.4959; 0.5088 0.9240 0.2574; 0.5090 0.9195 0.7476; 0.8337 0.2506 0.9827; 0.6736 0.0042 0.5019; 0.8341 0.2504 0.5115; 0.6714 0.1664 0.7390; 0.8316 0.4145 0.7449; 0.6694 0.4947 0.9941; 0.8341 0.9138 0.2594; 0.6766 0.4963 0.5050; 0.8351 0.7428 0.5010; 0.6783 0.6610 0.7475", "In": "0.9970 0.1674 0.2490; 0.1616 0.4116 0.2529; 0.9915 0.4921 0.9921; 0.1542 0.7518 0.0032; 0.1619 0.9243 0.2478; 0.1526 0.7519 0.4984; 0.1598 0.9218 0.7523; 0.3382 0.0057 0.0070; 0.5064 0.2512 0.0033; 0.3375 0.0100 0.4938; 0.3325 0.1703 0.7419; 0.5082 0.4152 0.7446; 0.3292 0.4891 0.0012; 0.5092 0.7493 0.9936; 0.3355 0.6683 0.2513; 0.3330 0.4876 0.4975; 0.5141 0.7555 0.5069; 0.3322 0.6661 0.7475; 0.6764 0.0041 0.0012; 0.6702 0.1648 0.2561; 0.8273 0.4172 0.2547; 0.8377 0.7496 0.0037; 0.6674 0.6658 0.2524; 0.8332 0.9140 0.7394", "N": "0.9771 0.9953 0.1791; 0.1798 0.2386 0.1743; 0.9934 0.1702 0.4520; 0.1417 0.4085 0.4524; 0.9961 0.0218 0.6784; 0.1473 0.2545 0.6830; 0.9972 0.1681 0.9339; 0.1600 0.3957 0.9265; 0.9960 0.5155 0.1915; 0.1481 0.7434 0.2055; 0.9814 0.6511 0.4392; 0.1473 0.9327 0.4479; 0.9952 0.4947 0.6910; 0.1450 0.7434 0.6970; 0.9968 0.6604 0.9170; 0.1516 0.9315 0.9547; 0.3534 0.0137 0.2121; 0.4909 0.2564 0.2052; 0.3301 0.1941 0.4385; 0.5250 0.4110 0.4366; 0.3487 0.9886 0.6928; 0.5171 0.2424 0.6727; 0.3217 0.1781 0.9400; 0.5143 0.4237 0.9406; 0.3482 0.4892 0.2046; 0.5015 0.7718 0.1952; 0.3360 0.6684 0.4521; 0.5214 0.9292 0.4329; 0.3156 0.4855 0.6976; 0.5234 0.7556 0.7081; 0.3291 0.6656 0.9476; 0.5054 0.9220 0.9230; 0.6729 0.9857 0.2018; 0.8311 0.2527 0.1615; 0.6750 0.1675 0.4571; 0.8327 0.4099 0.4580; 0.6566 0.0073 0.6808; 0.8326 0.2520 0.6910; 0.6805 0.1728 0.9189; 0.8156 0.4064 0.9251; 0.6509 0.4938 0.1743; 0.8477 0.7568 0.2057; 0.6839 0.6538 0.4511; 0.8350 0.9154 0.4461; 0.6836 0.5059 0.6821; 0.8357 0.7343 0.6803; 0.6759 0.6481 0.9276; 0.8522 0.9223 0.9369"}}, "run_times": ["one phase's search with PET-MAD, and its r²SCAN+rVV10 relaxations in our DFT code, 3 runs (96 atoms): 126 to 279 s each on 4 vCPUs (AMD EPYC).", "one phase's search with PET-MAD, and its r²SCAN+rVV10 relaxations in our DFT code, 3 runs (96 atoms): 130 to 322 s each on 8 vCPUs (AMD EPYC).", "one route's r²SCAN+rVV10 relaxations and elastic bands in our DFT code, with starts and steps from PET-MAD (96 atoms): 710 s on 4 vCPUs (AMD EPYC).", "r²SCAN+rVV10 single points in our DFT code, with a search for lower electronic states and Bader charges (96 atoms): 304 s on 16 vCPUs (AMD EPYC).", "the phases, bands and saddle relaxed again in r²SCAN, in our DFT code, with steps from PET-MAD (96 atoms): 651 s on 8 vCPUs (AMD EPYC).", "r²SCAN single points in our DFT code, with a search for lower electronic states (96 atoms): 79 s on 16 vCPUs (AMD EPYC).", "the phases, bands and saddle relaxed again in PBEsol, in our DFT code, with steps from PET-MAD (96 atoms): 473 s on 8 vCPUs (AMD EPYC).", "PBEsol single points in our DFT code, with a search for lower electronic states (96 atoms): 60 s on 16 vCPUs (AMD EPYC).", "the phases, bands and saddle relaxed again in LDA, in our DFT code, with steps from PET-MAD (96 atoms): 462 s on 8 vCPUs (AMD EPYC).", "LDA single points in our DFT code, with a search for lower electronic states (96 atoms): 58 s on 16 vCPUs (AMD EPYC).", "HSE06 single points in our DFT code, with a search for lower electronic states (96 atoms): 90 s on one H200."]}